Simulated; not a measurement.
{"title": "On bare bixbyite In₂O₃(111), SnCl₄ converts the oxide: one In atom leaves with Cl ligands, and the rest of the reagent stays", "sort": "conversion", "process": "A model of a step in thermal atomic layer etching. Materials and reagents are varied systematically, so this pair needn't be a known or workable etch.", "surface": "bare bixbyite In₂O₃(111). The reacting atom is one of the top In atoms, chosen for its low coordination. It starts with 5 O as neighbours.", "notation": "Each energy is that of its equation's right side less the left, so it's negative where energy is released. What isn't in square brackets is a gas.", "series": [{"series": "On oxides, SnCl₄ converts the oxide: a metal atom leaves with Cl ligands, and the rest of the reagent stays", "what_changes": "the surface", "here": "bare bixbyite In₂O₃(111)"}, {"series": "On the (111) face of a bixbyite oxide, SnCl₄ converts the oxide: a metal atom leaves with Cl ligands, and the rest of the reagent stays", "what_changes": "the compound", "here": "In₂O₃"}, {"series": "On bare bixbyite In₂O₃(111), a reagent converts the oxide: one In atom leaves with Cl ligands, and the rest of the reagent stays", "what_changes": "the reagent", "here": "SnCl₄"}, {"series": "On bare bixbyite In₂O₃(111), MCl₄ converts the oxide: one In atom leaves with Cl ligands, and the rest of the reagent stays", "what_changes": "the central atom M", "here": "Sn"}], "method": {"slab": "The slab was cut from the bulk crystal, with 3 trilayers, of which the lowest is held. Its back is bare and relaxed. For this record DFT relaxed all but the 40 held atoms of the slab's 120 (In₄₈O₇₂), in a periodic cell of 14.32 by 14.32 Å at 120° (1.78 nm²) that is 27.5 Å high.", "dft": "Plane-wave PAW DFT in our DFT code, with a cutoff of 570 eV (around which the plane waves fade out), the Γ point alone, Gaussian smearing of 0.02 eV and a dipole correction. Each gas is one molecule in a box, at the same cutoff. Structures were converged on r²SCAN+rVV10's own forces, to 0.03 eV/Å unless a doubt says otherwise, by our optimiser, in which a learned potential only chooses the next point. Each energy is then a single point with a search for lower electronic states, magnetic ones included. The values in HSE06-D3(BJ), rev-vdW-DF2, RPBE and ωB97M-V are such single points on r²SCAN+rVV10's structures, and not those methods' own minima or saddles. RPBE has no dispersion term, so can put a state that dispersion binds, as it does a large adsorbed molecule, far too high. VASP 6.6.1 repeated r²SCAN+rVV10's single points, with its own PAW datasets and a cutoff of 600 eV.", "search": "Each changed surface was searched with the potential PET-MAD-S 1.6, learned from r²SCAN without spin, with D3(BJ) added, in 432 relaxations from random starts, short hot dynamics, ligands placed anew and hops of anions. Only forms in which every ligand is whole and bonded to some metal atom or the new centre, and no other metal atom has moved by over 1.6 Å, were counted. Those counts include a deeper search, from new starts and with more moves of anions, for the surface with 1 Sn in place of its In atom, and 1 Cl adsorbed. Molecules' shapes and spins were searched with the learned potential OrbMol-v2. DFT relaxed the lowest one or few of each, and its own lowest is given. A lower form may exist."}, "known_errors": ["This sort of step hasn't been checked against measurements on surfaces.", "A search with twice the effort and another seed led DFT to a form of one of the changed surfaces over 0.1 eV lower in 11 of 46 repeated cases (by up to 1.33 eV). Those repeats were made without any deeper search. On halides, slabs with 1.5 to 2.1 times the atoms changed 12 cases' energies by 0.076 eV on average (2.1% of their mean size), and by at most 0.22. VASP, on the same structures and where it found the same total moments, changed 26 cases' energies by 0.035 eV on average (1.3% of their mean size), and by at most 0.18. A finer k-mesh changed 24 cases' energies by 0.007 eV on average (0.2% of their mean size), and by at most 0.08.", "With two or more ligands on the atom, one search alone can miss a far lower form. ", "Molecules and crystals passed our check of the changes between like cases, against measured or tabulated enthalpies, which include the vibrations that these energies lack. r²SCAN+rVV10's mean errors, with their shares of the enthalpies' mean size, were 0.17 eV (5%) for 19 sublimations of halides, 0.10 eV (9%) for 13 gaseous dimers and adducts, 0.31 eV (33%) for 9 gas reactions that each exchange two to four F for Cl (half of it from InF₃ alone) and 0.33 eV (35%) for 4 reactions that form gaseous acetylacetonates. In the first two groups its values mostly lie above the enthalpies. On r²SCAN+rVV10's structures the four shares were 4, 8, 50 and 52% in HSE06-D3(BJ); 11, 10, 39 and 46% in rev-vdW-DF2; 43, 42, 41 and 53% in RPBE; 4, 5, 35 and 24% in ωB97M-V.", "Energies are electronic ones, extrapolated to no smearing, with no zero-point, thermal or entropy terms and no spin–orbit coupling. They hold for this slab and coverage, and the slab's size wasn't varied for this case.", "These are differences between minima. No barrier was calculated, nor any decomposition of the ligands, and each gas is the one written molecule, though some would condense or form larger ones.", "A conversion counts from the free reagent and the bare surface, so it includes the binding of all that stays. The merely adsorbed reagent may lie far lower, so a negative value doesn't show that the oxide is etched."], "values": [{"quantity": "energy of the conversion", "definition": "[the starting surface] + SnCl₄ → [the surface with 1 Sn in place of its In atom, and 1 Cl adsorbed] + InCl₃", "eV": {"r²SCAN+rVV10": -1.06, "HSE06-D3(BJ)": -1.1, "rev-vdW-DF2": -0.93, "RPBE": -0.71, "ωB97M-V": -1.13, "r²SCAN+rVV10 in VASP": -1.05}, "agreement": "The 4 methods with dispersion agree on the sign, and span 0.20 eV, or 19% of r²SCAN+rVV10's value. RPBE, without dispersion, has the same sign as r²SCAN+rVV10."}], "states": {"about": "All of these are r²SCAN+rVV10's, unless a key names another method. An atom's number is its place in the cell, and a bonded neighbour is any atom within about 1.3 times the sum of the covalent radii. A slab's gap and edges are those of the whole thin slab at its k-points, surface states and underside included, so they aren't the material's own. Where a molecule has no bound empty level, its LUMO is a state of its box. The dipole is the whole cell's, and is positive where its positive end is on top. Numbers differ from state to state. Positions are those of the reacting atom, its ligands and their bonded neighbours, or of the atoms around a vacancy, with the vacuum along +z.", "each": [{"state": "the starting surface", "formula": "In₄₈O₇₂", "bonded_neighbours_Å": {"In107": "O116 2.10, O78 2.13, O109 2.13, O110 2.15, O89 2.30"}, "bonds_that_tie_it_to_the_surface_Å": {"In107": [2.1, 2.13, 2.13, 2.15, 2.3]}, "bader_charges_e": {"In107": 1.91}, "gap_eV": {"r²SCAN+rVV10": 1.42, "HSE06-D3(BJ)": 2.39}, "band_edges_from_the_vacuum_eV": {"r²SCAN+rVV10": {"highest_filled": -6.51, "lowest_empty": -5.09}, "HSE06-D3(BJ)": {"highest_filled": -7.19, "lowest_empty": -4.8}}, "dipole_e_Å": 0.0, "positions_Å": "O78 5.51 3.12 10.99; O89 3.23 4.23 12.35; In107 5.17 3.21 13.09; O109 6.97 2.15 13.48; O110 5.53 5.29 13.48; O116 3.66 1.83 13.58"}, {"state": "SnCl₄", "formula": "SnCl₄", "bonded_neighbours_Å": {"Sn1": "Cl5 2.30, Cl4 2.30, Cl2 2.30, Cl3 2.30"}, "bader_charges_e": {"Sn1": 2.08, "Cl5": -0.52}}, {"state": "the surface with 1 Sn in place of its In atom, and 1 Cl adsorbed", "formula": "In₄₇SnO₇₂Cl", "other_starts_relaxed_by_dft_lie_higher_by_eV": [0.18, 0.3], "bonded_neighbours_Å": {"Sn120": "O115 2.00, O78 2.03, O109 2.04, O108 2.06, O89 2.15"}, "bonds_that_tie_it_to_the_surface_Å": {"Sn120": [2.0, 2.03, 2.04, 2.06, 2.15]}, "ligands'_bonds_to_metal_atoms_Å": ["Cl: Cl121–In102 2.61, Cl121–In105 2.71"], "bader_charges_e": {"Sn120": 2.45, "Cl121": -0.66}, "gap_eV": {"r²SCAN+rVV10": 1.36, "HSE06-D3(BJ)": 2.34}, "band_edges_from_the_vacuum_eV": {"r²SCAN+rVV10": {"highest_filled": -6.71, "lowest_empty": -5.35}, "HSE06-D3(BJ)": {"highest_filled": -7.41, "lowest_empty": -5.07}}, "dipole_e_Å": -0.26, "positions_Å": "O78 5.57 3.08 10.99; O89 3.34 4.09 12.19; In102 3.54 6.15 12.96; In105 1.81 2.83 13.15; O108 6.89 2.21 13.41; O109 5.53 5.16 13.43; O115 3.79 1.87 13.59; Sn120 5.15 3.21 12.97; Cl121 2.16 4.94 14.82"}, {"state": "InCl₃", "formula": "InCl₃", "bonded_neighbours_Å": {"In1": "Cl2 2.30, Cl3 2.30, Cl4 2.30"}, "bader_charges_e": {"In1": 1.62, "Cl2": -0.54, "Cl3": -0.54, "Cl4": -0.54}, "homo_lumo_gap_eV": {"r²SCAN+rVV10": 4.79, "HSE06-D3(BJ)": 5.73}, "positions_Å": "In1 7.91 8.01 7.95; Cl2 7.73 6.33 9.51; Cl3 6.33 9.67 7.86; Cl4 9.68 8.03 6.49"}]}, "run_times": ["r²SCAN+rVV10 relaxation in our DFT code, with the learned potential PET-MAD choosing the steps, 4 runs (120 to 121 atoms): 43 to 95 s each on 16 vCPUs (AMD EPYC, Intel Xeon).", "r²SCAN+rVV10 single point in our DFT code, with a search for lower electronic states, 4 runs (120 to 121 atoms): 70 to 274 s each on 16 vCPUs (AMD EPYC, Intel Xeon).", "search for low forms with the learned potential PET-MAD and D3(BJ), 3 runs (121 to 122 atoms): 971 to 3,096 s each on 16 vCPUs (AMD EPYC, Intel Xeon).", "search for low forms with the learned potential PET-MAD and D3(BJ), 2 runs (120 to 122 atoms): 1,525 to 2,192 s each on 32 vCPUs (AMD EPYC).", "rev-vdW-DF2 single point in our DFT code, with a search for lower electronic states, 2 runs (120 to 121 atoms): 56 to 162 s each on 16 vCPUs (AMD EPYC, Intel Xeon).", "RPBE single point in our DFT code, with a search for lower electronic states, 2 runs (120 to 121 atoms): 35 to 120 s each on 16 vCPUs (AMD EPYC, AMD EPYC 9755).", "HSE06-D3(BJ) single point in our DFT code, with a search for lower electronic states (120 atoms): 15 s on one H100.", "ωB97M-V single point in our DFT code, with a search for lower electronic states (120 atoms): 31 s on one H200.", "search for a molecule's low forms with the learned potential OrbMol-v2, 2 runs (4 to 5 atoms): 12 to 13 s each on 8 vCPUs (AMD EPYC).", "r²SCAN+rVV10 relaxation of a molecule in our DFT code, with the learned potential OrbMol-v2 choosing the steps, 2 runs (4 to 5 atoms): 16 to 20 s each on 16 vCPUs (AMD EPYC).", "r²SCAN+rVV10 single point of a molecule in our DFT code, with a search for lower electronic states, 2 runs (4 to 5 atoms): 28 to 30 s each on 8 vCPUs (AMD EPYC).", "rev-vdW-DF2 single point of a molecule in our DFT code, with a search for lower electronic states, 2 runs (4 to 5 atoms): 20 to 21 s each on 8 vCPUs (AMD EPYC).", "RPBE single point of a molecule in our DFT code, with a search for lower electronic states, 2 runs (4 to 5 atoms): 10 to 12 s each on 8 vCPUs (AMD EPYC).", "HSE06-D3(BJ) single point of a molecule in our DFT code, with a search for lower electronic states (5 atoms): 11 s on one H200.", "ωB97M-V single point of a molecule in our DFT code, with a search for lower electronic states (5 atoms): 11 s on one H200.", "HSE06-D3(BJ) single point in our DFT code, with a search for lower electronic states (121 atoms): 476 s on 16 vCPUs (Intel Xeon).", "ωB97M-V single point in our DFT code, with a search for lower electronic states (121 atoms): 1,955 s on 16 vCPUs (Intel Xeon 6975P-C).", "HSE06-D3(BJ) single point of a molecule in our DFT code, with a search for lower electronic states (4 atoms): 27 s on 8 vCPUs (AMD EPYC).", "ωB97M-V single point of a molecule in our DFT code, with a search for lower electronic states (4 atoms): 55 s on 8 vCPUs (AMD EPYC)."]}